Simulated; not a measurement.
{"formula": "Mg14MnVO16", "space_group": "P4/mmm", "property": "electronic permittivity and Born charges", "method": {"name": "HSE06 perturbation theory, with the ions held, on the structure from r²SCAN+U (U = 1.7 eV on Mn and 1 eV on V), in its magnetic order", "program": "dft", "known_error": "In our tests of HSE06 on 15 magnetic insulators, beside four in which it gave no value or didn't finish, the electronic permittivity was typically 6% from the measured one, and no crystal's mean error was much over 10%, except in two compounds of Eu, whose values were 20 and 51% too high."}, "notes": ["The indices and the reflectance, at normal incidence, hold well below the gap and above the vibrations, and the polarisability is by Clausius and Mossotti's relation. A single permittivity is a mean over directions, and the single index and the reflectance follow from the mean electronic permittivity. The principal indices are listed lowest first, and the birefringence is their spread.", "Tensors have x along a and y in the plane of a and b, and a Born tensor is that of the atom at its site's listed position, with a row for each direction of the field. An element's sites are numbered in the structure's order.", "The structure's stability wasn't tested in HSE06.", "The remaining notes are on the crystal's structure and ground state.", "In our tests on oxides, the gap in r²SCAN with a U missed measured ones by 0.5 eV on average, and was about as often too wide as too narrow.", "r²SCAN+U can choose the wrong magnetic order, or give one to a crystal that really has none."], "caution": "The crystal's structure or ground state is in some doubt; see the notes after the results.", "values": {"electronic_permittivity": 3.19, "refractive_index": 1.79, "principal_refractive_indices": [1.78, 1.78, 1.798], "birefringence": 0.017, "reflectance_below_the_gap": 0.08, "electronic_polarisability_Å3_per_formula_unit": 30.6, "electronic_permittivity_tensor": [[3.17, 0, 0], [0, 3.17, 0], [0, 0, 3.23]], "born_charges_e": [{"site": "Mg1", "mean": 2.09, "tensor": [[2.17, 0, 0], [0, 2.1, 0], [0, 0, 1.99]]}, {"site": "Mg2", "mean": 2.02, "tensor": [[2.04, 0.16, 0], [0.16, 2.04, 0], [0, 0, 1.99]]}, {"site": "Mg3", "mean": 2.02, "tensor": [[2.02, 0, 0], [0, 2.0, 0], [0, 0, 2.03]]}, {"site": "Mg4", "mean": 2.03, "tensor": [[2.06, 0, 0], [0, 1.97, 0], [0, 0, 2.06]]}, {"site": "Mn", "mean": 2.23, "tensor": [[2.18, 0, 0], [0, 2.18, 0], [0, 0, 2.33]]}, {"site": "V", "mean": 1.66, "tensor": [[1.59, 0, 0], [0, 1.59, 0], [0, 0, 1.79]]}, {"site": "O1", "mean": -2.09, "tensor": [[-1.86, 0, 0], [0, -1.86, 0], [0, 0, -2.56]]}, {"site": "O2", "mean": -1.95, "tensor": [[-1.6, 0, 0], [0, -1.6, 0], [0, 0, -2.67]]}, {"site": "O3", "mean": -2.05, "tensor": [[-2.09, 0, 0], [0, -2.07, 0], [0, 0, -1.99]]}, {"site": "O4", "mean": -2.0, "tensor": [[-2.0, -0.07, 0], [-0.07, -2.0, 0], [0, 0, -2.0]]}, {"site": "O5", "mean": -2.06, "tensor": [[-2.25, 0, 0], [0, -1.98, 0], [0, 0, -1.96]]}, {"site": "O6", "mean": -1.99, "tensor": [[-2.29, 0, 0], [0, -1.83, 0], [0, 0, -1.83]]}]}, "structure": {"cell": {"a": 8.465, "c": 4.233}, "sites": [["Mg", "2e", 0, 0.5, 0.5], ["Mg", "4k", 0.2506, 0.2506, 0.5], ["Mg", "4l", 0.2521, 0, 0], ["Mg", "4n", 0.2492, 0.5, 0], ["Mn", "1b", 0, 0, 0.5], ["V", "1d", 0.5, 0.5, 0.5], ["O", "1a", 0, 0, 0], ["O", "1c", 0.5, 0.5, 0], ["O", "2f", 0, 0.5, 0], ["O", "4j", 0.25, 0.25, 0], ["O", "4m", 0.2568, 0, 0.5], ["O", "4o", 0.2462, 0.5, 0.5]], "relaxed_in": "r²SCAN+U (U = 1.7 eV on Mn and 1 eV on V)", "starting_structure": "a calculated one from the Materials Project"}, "ground_state": {"method": "r²SCAN+U", "program": "dft", "energy_above_hull_meV_per_atom": 20, "magnetic_order": "antiferromagnetic"}, "notes_on_the_results": {"notes": ["The remaining notes are on the crystal's structure and ground state.", "The lowest calculated mixture of competing phases rests on the fitted energy of Mn, with which that metal's compounds are usually off by 0.1 eV for each of its atoms, and seldom by over 0.3. Alloys and other metal-rich compounds of Mn are left out in r²SCAN+U, and one of them might lower the mixture."]}, "run_times": {"this_property": ["HSE06 single point (64 atoms, 3×3×3 k-mesh, spin-polarised): 89 s on 16 vCPUs (AMD EPYC).", "HSE06 DFPT permittivity and Born charges with their ground state (64 atoms, 3×3×3 k-mesh, further k-points of its own for the field's response, spin-polarised): 34 min on 32 vCPUs (AMD EPYC).", "Together these used 18 vCPU-hours."]}}